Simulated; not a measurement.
{"formula": "Sc5Si2Te", "space_group": "I4/mcm", "property": "surface energy and work function", "of": {"face": "(1 0 1)", "termination": "half a plane of Sc, with Sc at 0.15 Å and Si at 0.82 Å beneath it as cut"}, "method": {"name": "r²SCAN on a slab", "program": "dft", "known_error": "In our r²SCAN tests on four faces of Fe and Ni, work functions were 0.25 to 1.0 eV too low, and Fe's mean surface energy matched measurement; other magnets' are untested."}, "notes": ["The slab was started in the crystal's magnetic order, and no other was tried at the face.", "The surface stress is rough: in our test on one face of a metal, it went from 0.8 to 1.9 N/m with the mesh and the thickness.", "The moments are sizes, for each element's outermost atoms, however deep those lie. Each is within a sphere whose radius is about 0.4 of its atom's shortest bond, so a change in that bond at the face changes the value by that alone.", "The cut leaves half of one plane on each side, and a face that ends in a whole plane can have very different values.", "The cut breaks 22.7 Sc–Sc (3.23 to 3.69 Å), 11.3 Sc–Si (2.79 to 2.80 Å), 9.5 Sc–Te (3.02 to 3.25 Å) and 1.9 Si–Si (2.66 Å) bonds per nm², for the two new faces together.", "The slab is bare and stoichiometric. A learned potential (PET-OMat) chose its cut and starting positions, from which r²SCAN relaxed it. A reconstruction may have been missed, and no other thickness was tried.", "The values leave out spin–orbit coupling.", "The remaining notes are on the crystal's structure and ground state.", "r²SCAN can give a metal moments that are too large, or that the real one lacks, and can choose the wrong order."], "structure": {"cell": {"a": 7.129, "c": 13.013}, "sites": [["Sc", "4c", 0, 0, 0], ["Sc", "16l", 0.1642, 0.6642, 0.1405], ["Si", "8h", 0.3683, 0.8683, 0], ["Te", "4a", 0, 0, 0.25]], "relaxed_in": "r²SCAN", "starting_structure": "a calculated one from the Alexandria database", "slab": {"atoms": 64, "thickness_A": 12.5, "surface_cell": {"a": 8.23, "b": 13.01, "gamma": 99.1}}}, "values": {"surface_energy_J_per_m2": 1.34, "work_function_eV": 3.05, "tensile_surface_stress_averaged_over_directions_N_per_m": 0.7, "outer_atoms_move_out_from_slab_middle_A": {"Sc": -0.11}, "moment_within_spheres_of_topmost_atoms_μB": {"Sc": 0.61}, "their_moment_within_spheres_in_the_crystal_μB": {"Sc": 0.46}}, "ground_state": {"method": "r²SCAN", "program": "dft", "energy_above_hull_meV_per_atom": 46, "magnetic_order": "ferromagnetic"}, "notes_on_the_results": {"notes": ["Another cut of this face gives 1.34 J/m², as the mean of its two sides."]}, "run_times": {"this_property": ["The learned potential PET-OMat, first guess at the structure, which DFT may not use (16 atoms): 9 s on 4 vCPUs (Intel Xeon).", "The learned potential PET-OMat, screening and relaxations of candidate slabs, 3 runs (at most 96 atoms): from 54 s (1 face) to 2.6 min (13 faces) on 16 vCPUs (Intel Xeon), summing to 4.5 min.", "r²SCAN relaxation in a fixed cell, 6 runs (spin-polarised, cell with vacuum): from 68 s (32 atoms, 36 k-points, 5 steps) to 14 min (64 atoms, 15 k-points, 6 steps) on 16 vCPUs, summing to 34 min.", "r²SCAN single point, 11 runs (spin-polarised): from 73 s (16 atoms, 637 k-points) to 9.1 min (64 atoms, 35 k-points, cell with vacuum) on 16 vCPUs (AMD EPYC), summing to 45 min.", "Together these used 22 vCPU-hours.", "These runs were for 6 cuts of its faces together."]}}